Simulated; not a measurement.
{"formula": "Ga3AlSb4", "space_group": "P-43m", "property": "point defect", "of": {"defect": "interstitial Ga"}, "method": {"name": "HSE06 supercell at one k-point, with the atoms held where r²SCAN+rVV10 left them after a search in PBEsol, and corrected for its size", "program": "VASP 6.6.1, with our DFT code for the band gap and the permittivities, and pydefect 0.10.1 for the correction", "known_error": "This sort of defect wasn't checked systematically, but donors' levels deeper than 0.1 eV were 0.3 eV from measured ones on average, and anion vacancies' 0.5 eV."}, "notes": ["Charges from +3 to +1 were calculated, in a supercell of 48 atoms whose images lie 10.6 Å apart. There, at one mean-value k-point, away from Γ, VASP relaxed six defect structures with PBEsol, and then, with r²SCAN+rVV10, the best at each charge that the defect held. A relaxation stops, often at its first step in the second functional, once it is predicted to gain under 4 meV more in the first or 8 meV in the second, and that gain is counted. One that runs out of steps may have up to 50 meV left. The size correction (after Kumagai and Oba) uses a static permittivity of 14.8.", "Only its likeliest places were calculated, so a lower one may have been missed. Only the nearest neighbours are listed, so longer bonds may be left out.", "A shallow level's depth isn't the hybrid's own, since the model takes its mass and permittivity from the study in r²SCAN.", "The remaining notes are on the crystal's structure and ground state.", "Without spin–orbit coupling, a narrow gap in r²SCAN+rVV10 of a compound of Sb, Te, Hg or Tl can be too wide as well as too narrow.", "With spin–orbit coupling a gap in r²SCAN+rVV10 is usually too narrow, so it needn't be nearer the real one than the gap without."], "caution": "Some of these results are doubtful; see the notes after them.", "values": {"host_band_gap_eV": 1.06, "stable_charges": [1, 0], "further_charges_may_be_stable": true, "transition_levels": [{"charges": "+1/0", "above_valence_band_eV": 1.05, "below_conduction_band_eV": 0.01, "kind": "shallow donor"}]}, "structure": {"cell": {"a": 6.119}, "sites": [["Ga", "3c", 0, 0.5, 0.5], ["Al", "1a", 0, 0, 0], ["Sb", "4e", 0.2507, 0.2507, 0.2507]], "relaxed_in": "r²SCAN+rVV10", "starting_structure": "an ordered model of a disordered alloy, made by putting other elements into a structure from the Materials Project or the Crystallography Open Database and relaxing it with the learned potential PET-OMat"}, "ground_state": {"method": "r²SCAN+rVV10", "program": "our DFT code", "energy_above_hull_meV_per_atom": 2, "magnetic_order": "none"}, "notes_on_the_results": {"notes": ["VASP then ran HSE06 on one of the defect's structures and on the perfect cell, with the atoms held. Those are the states that were stable in r²SCAN or might become so, and the hybrid hasn't tested any other charge. The valence-band top is the perfect cell's highest level, moved by r²SCAN's step from its k-point to the true top, and the gap of 1.1 eV is HSE06's by our DFT code. These values leave out spin–orbit coupling, which narrows the ground state's gap by 0.22 eV.", "As the Fermi level rises through the gap, the defect's charge goes from +1 to 0. (+1/0) is shallow: no supercell had that charge, and a hydrogen-like model with a calculated band mass of 0.18 free-electron masses binds it by roughly 0.011 eV. No negative state was found to be stable in the gap.", "Counting from the valence-band top, the study from r²SCAN+rVV10's energies, in the same gap, has (+1/0) shallow, about 0.011 eV from the conduction-band bottom by a hydrogen-like model.", "At a charge of +1, it has 4 Sb at 2.80 Å, 2 Al at 3.07 Å and 4 Ga at 3.09 to 3.13 Å.", "No run was made at a charge of 0, so a deeper state there isn't ruled out. No run was made at a negative charge, since the search stops where PBEsol shows no level of the defect's own for more electrons, so such a state isn't ruled out."]}, "run_times": {"this_property": ["Our DFT code, r²SCAN single point, 2 runs (8 atoms): 6 s (54 k-points) and 10 s (256 k-points) on 4 vCPUs (AMD EPYC).", "Our DFT code, r²SCAN single point with band energies, 3 runs (8 atoms, 5×5×5 k-mesh): from 6 s (bands at 4 k-points) to 12 s (bands at 36 k-points) on 4 vCPUs (AMD EPYC), summing to 27 s.", "Our DFT code, HSE06 single point with band energies (8 atoms, 5×5×5 k-mesh, bands at 2 k-points): 44 s on 16 vCPUs (AMD EPYC).", "Our DFT code, r²SCAN DFPT Γ-point phonons, permittivity and Born charges with their ground state (8 atoms, 256 k-points, 256-point k-mesh for the density and further k-points of its own for the field's response): 49 s on 16 vCPUs (AMD EPYC).", "pydefect, finite-size charge corrections, 10 runs: 2 to 3 s each on 4 vCPUs, summing to 21 s.", "Its runs, timed or not, include those on the perfect crystal, and the semilocal search for the defect's structures."]}}